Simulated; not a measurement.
{"formula": "Bi2Pd(SeO3)4", "space_group": "P2_1/c", "property": "Bader charges", "method": {"name": "r²SCAN, with Bader's analysis of the density", "program": "our DFT code", "known_error": "In our tests on over 100 crystals, our DFT code's and VASP's mean charges of an element differed by 0.01 e in the median, and by about 0.3 e at most, in perchlorates, where our DFT code's match a calculation with all the electrons."}, "notes": ["Sites are numbered by element in the order of the structure's list, and are given only where an element's atoms differ by 0.05 e or more.", "A Bader charge is not an oxidation state: in a salt it's usually smaller, and in an alloy it also counts how the atoms share the space.", "Our own script averages the atoms' charges, and gives any maximum of the density on a bond between two like atoms of a non-metal or metalloid to those atoms.", "The values leave out spin–orbit coupling."], "structure": {"cell": {"a": 10.84, "b": 7.235, "c": 8.133, "beta": 109.7}, "sites": [["Bi", "4e", 0.4063, 0.122, 0.2563], ["Pd", "2a", 0, 0, 0], ["Se", "4e", 0.135, 0.1703, 0.3876], ["Se", "4e", 0.3151, 0.6738, 0.3633], ["O", "4e", 0.0647, 0.119, 0.8201], ["O", "4e", 0.1557, 0.0984, 0.194], ["O", "4e", 0.2963, 0.2178, 0.4802], ["O", "4e", 0.3257, 0.6166, 0.5698], ["O", "4e", 0.4078, 0.5151, 0.3044], ["O", "4e", 0.427, 0.6445, 0.9194]], "relaxed_in": "r²SCAN", "starting_structure": "a calculated one from the Materials Project"}, "values": {"mean_charges_e": {"Bi": 2.12, "Pd": 0.95, "Se": 2.07, "O": -1.12}, "charges_of_unlike_sites_e": {"O1": -1.04, "O2": -1.07, "O3": -1.15, "O4": -1.16, "O5": -1.15, "O6": -1.16}, "mean_basin_volumes_Å3": {"Bi": 17.1, "Pd": 20.6, "Se": 17.8, "O": 14.2}}, "ground_state": {"method": "r²SCAN", "program": "our DFT code", "energy_above_hull_meV_per_atom": 0, "magnetic_order": "none"}, "notes_on_the_results": {"notes": ["The remaining notes are on the crystal's structure and ground state.", "Without spin–orbit coupling, a wide gap in r²SCAN of an oxide of Bi is typically within about 10% of the measured edge of absorption."]}, "run_times": {"this_property": ["Our DFT code, r²SCAN single point with Bader charges (38 atoms, 72 k-points): 32 s on 16 vCPUs (AMD EPYC)."]}}